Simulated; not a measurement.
{"formula": "GaRhTaO6", "space_group": "P4_2nm", "property": "band gap and magnetic moments under pressure", "method": {"name": "r²SCAN, from cells of slightly less and more volume with the shape and atoms relaxed, at 0 K", "program": "dft", "known_error": "In our tests of r²SCAN on nine mostly stiff crystals without moments, the gap's dE/d ln V was on average 1.0 eV from the measured one and its dE/dP 7 meV per GPa, though a soft crystal's error per GPa can be many times that, and those tests say nothing of a magnet's slopes."}, "notes": ["The slopes leave out spin–orbit coupling, which can change them.", "The remaining notes are on the crystal's structure and ground state.", "The magnetic orders were compared without spin–orbit coupling, which is strong on Rh, and can change which is lowest.", "r²SCAN can choose the wrong magnetic order, or give one to a crystal that really has none."], "caution": "Some of these results are doubtful; see the notes after them.", "structure": {"cell": {"a": 4.605, "c": 9.118}, "sites": [["Ga", "2a", 0, 0, 0], ["Rh", "2a", 0, 0, 0.3331], ["Ta", "2a", 0, 0, 0.6615], ["O", "4c", 0.1948, 0.1948, 0.1665], ["O", "4c", 0.1981, 0.1981, 0.8322], ["O", "4c", 0.2012, 0.2012, 0.5035]], "relaxed_in": "r²SCAN", "starting_structure": "a calculated one from the Alexandria database"}, "values": {"gap_slope_with_pressure_meV_per_GPa": -1.1, "gap_slope_with_log_volume_eV": 0.26, "least_direct_gap_slope_with_log_volume_eV": 0.09, "log_moment_slope_with_log_volume": 0.14, "hydrostatic_bulk_modulus_GPa": 241}, "ground_state": {"method": "r²SCAN", "program": "dft", "energy_above_hull_meV_per_atom": 79, "band_gap_eV": 0.2, "band_gap_with_spin_orbit_eV": 0.19, "magnetic_order": "antiferromagnetic"}, "notes_on_the_results": {"notes": ["With 1% less and more volume (steps of 0.01 in ln V), and the shape and atoms relaxed, in the same magnetic order, the pressure changes by +2.47 and −2.35 GPa, which is a bulk modulus of 241 GPa. Each 1% of volume changes a by 0.37% and c by 0.26%.", "The r²SCAN gap changes by −3 meV when squeezed and by +2 meV when stretched, so dE/d ln V is 0.26 eV and dE/dP is −1.1 meV per GPa.", "The least direct gap changes by −1 meV when squeezed and by +1 meV when stretched, so its dE/d ln V is 0.09 eV and its dE/dP is −0.4 meV per GPa.", "The integral of the spin density's size, which is 0.11 μB per atom, changes by −0.14% when squeezed and by +0.13% when stretched, so d ln m/d ln V is 0.14.", "A slope of under 1 eV in the volume is within the method's error, so even its sign is unsure.", "The remaining notes are on the crystal's structure and ground state.", "Without a U, the gap in r²SCAN of a compound with moments on an open d shell can be several times too narrow."]}, "run_times": {"this_property": ["r²SCAN relaxation in a fixed cell, 5 runs (36 atoms, 100 k-points, spin-polarised): from 24 s (1 step) to 1.8 min (3 steps) on 16 vCPUs, summing to 4.5 min.", "r²SCAN single point with band energies, 3 runs (36 atoms, 100 k-points, spin-polarised): from 45 s (bands at 37 k-points) to 76 s (bands at 41 k-points) on 16 vCPUs, summing to 3.1 min.", "Together these used 2.0 vCPU-hours."]}}